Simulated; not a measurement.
{"formula": "V2Se3S", "space_group": "Pm", "property": "electric field gradients and quadrupole couplings", "method": {"name": "r²SCAN+rVV10", "program": "dft", "known_error": "In our tests on 74 crystals, none a known magnet or with a U, 83 quadrupole couplings lay typically 10% from the measured ones, but small ones can be far off, and in four salts with nearly degenerate d orbitals Fe's Mössbauer splittings were mostly 1.6 to 3 times too large."}, "notes": ["The gradients are for atoms at rest. Vzz is the tensor's principal value of largest size. A coupling is the size of eQVzz/h, for the isotope's tabulated quadrupole moment Q (Stone, IAEA, INDC(NDS)-0833, 2021). A site's number counts its element's sites in the structure's order.", "The gradients are those of the magnetic state, whose order, uneven filling of the orbitals or slight distortion can give a site a gradient or an asymmetry that the structure's symmetry forbids. Where it makes a site's atoms differ, the largest is given. An NQR line leaves out the hyperfine field of that order, which would split it.", "The remaining notes are on the crystal's structure and ground state.", "Without a U, r²SCAN+rVV10 can turn an insulating sulfide or selenide with moments into a metal, as r²SCAN did GaV₄S₈ in our tests, though most such metals had no gap in HSE06 either.", "r²SCAN+rVV10 can give a metal moments that are too large, or that the real one lacks, and can choose the wrong order."], "caution": "Some of these results are doubtful; see the notes after them.", "values": {"sites": {"V1": {"Vzz_1e21_V_per_m2": -3.37, "asymmetry": 0.84, "Vzz_axis": "along c", "isotope": "51V", "quadrupole_coupling_size_MHz": 4.24, "highest_NQR_line_MHz": 0.84}, "V2": {"Vzz_1e21_V_per_m2": -3.92, "asymmetry": 0.93, "Vzz_axis": "at 44° to its shortest bond (to S)", "isotope": "51V", "quadrupole_coupling_size_MHz": 4.93, "highest_NQR_line_MHz": 0.959}, "Se1": {"Vzz_1e21_V_per_m2": -7.8, "asymmetry": 0.47}, "Se2": {"Vzz_1e21_V_per_m2": 8.6, "asymmetry": 0.27}, "Se3": {"Vzz_1e21_V_per_m2": 9.45, "asymmetry": 0.72}, "S": {"Vzz_1e21_V_per_m2": -2.18, "asymmetry": 0.09, "isotope": "33S", "quadrupole_coupling_size_MHz": 3.65, "highest_NQR_line_MHz": 1.83}}}, "structure": {"cell": {"a": 5.996, "b": 3.328, "c": 5.91, "beta": 89.81}, "sites": [["V", "1a", 0, 0, 0], ["V", "1b", 0.44, 0.5, -0.0026], ["Se", "1a", 0.3033, 0, 0.7215], ["Se", "1a", 0.6418, 0, 0.2361], ["Se", "1b", 0.7985, 0.5, 0.7559], ["S", "1b", 0.1382, 0.5, 0.2417]], "relaxed_in": "r²SCAN+rVV10", "starting_structure": "a calculated one from the Open Quantum Materials Database"}, "ground_state": {"method": "r²SCAN+rVV10", "program": "dft", "energy_above_hull_meV_per_atom": 23, "magnetic_order": "ferromagnetic"}, "notes_on_the_results": {"notes": ["By Löwdin's projections, V1's d orbitals hold 3.76 electrons, and dxy + dx²−y² − (dxz + dyz)/2 − dz² is −0.11, with z along the axis of Vzz; V2's d orbitals hold 3.77 electrons, and dxy + dx²−y² − (dxz + dyz)/2 − dz² is −0.13, with z along the axis of Vzz. These counts move charge from anions to cations, so they compare only between sites with like neighbours, and to about 0.03 electron. A positive imbalance makes Vzz more positive, but uneven p orbitals, which aren't counted, often outweigh it.", "At Se1, Se2, Se3 and S, a coarser mesh of k-points may change the gradient by up to a quarter, or by 0.04 × 10²¹ V/m² where it is small.", "Where the asymmetry is near 1, Vzz's sign and axis say little."]}, "run_times": {"this_property": ["r²SCAN+rVV10 single point with electric field gradients, 2 runs (6 atoms, spin-polarised): 81 s (1,568 k-points) and 2.3 min (3,240 k-points) on 16 vCPUs (AMD EPYC).", "r²SCAN+rVV10 single point (6 atoms, 720 k-points, spin-polarised): 51 s on 16 vCPUs (AMD EPYC).", "Together these used 72 vCPU-minutes."]}}